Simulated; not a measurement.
{"formula": "CuAuO2", "space_group": "P6_3/mmc", "property": "magnetocrystalline anisotropy and orbital moments", "method": {"name": "r²SCAN with spin–orbit coupling, by second variation with a local stand-in for r²SCAN's exchange–correlation kernel in the spins' response", "program": "dft", "known_error": "On 20 ferromagnetic metals in our tests, given their measured structures and orders, it had the measured easy direction for 15 and the anisotropy constant within a factor of two for 10, but another order can reverse its sign."}, "notes": ["These values belong to the calculated collinear order, which may well not be the real one, and another order would have others.", "The finest k-mesh has 3,528 points, with 63 empty bands and a smearing of 0.1 eV.", "The remaining notes are on the crystal's structure and ground state.", "Without a U, r²SCAN can turn an insulating oxide or halide with moments into a metal.", "r²SCAN can give a metal moments that are too large, or that the real one lacks, and can choose the wrong order."], "caution": "The crystal's structure or ground state is in some doubt; see the notes after the results.", "structure": {"cell": {"a": 2.985, "c": 12.142}, "sites": [["Cu", "2a", 0, 0, 0], ["Au", "2c", "1/3", "2/3", 0.25], ["O", "4f", "1/3", "2/3", 0.0836]], "relaxed_in": "r²SCAN", "starting_structure": "a calculated one from the Alexandria database"}, "values": {"anisotropy_constant_MJ_per_m3": null}, "ground_state": {"method": "r²SCAN", "program": "dft", "energy_above_hull_meV_per_atom": 0, "magnetic_order": "ferromagnetic", "kind_of_order_is_decided_in_this_method": false}, "notes_on_the_results": {"notes": ["None of the figures below is given as a value, since it is an oxide or a halide that comes out as a metal, which is often false and then spoils the anisotropy.", "Spin–orbit coupling is added to the collinear state by second variation. In r²SCAN the spin moments within atomic spheres are Cu 0.90, Au 0.04, O 0.36 μB. The net spin moment gives μ₀M = 0.42 T. The magnetic atoms are taken to be those of Cu.", "The spins come out lying in the plane at right angles to c. Along c they cost 0.159 meV per magnetic atom more, so K = −0.55 MJ/m³, to within about 0.15 from the k-points and their smearing.", "Orbital moments within atomic spheres, in second variation, with the spins along c and then along a, and positive where parallel to the atom's spin: Cu 0.050 and 0.051; Au 0.017 and −0.004; O 0.002 and 0.003 μB.", "The remaining notes are on the crystal's structure and ground state.", "The magnetic order is undecided, since the lowest states are too close to rank with confidence.", "A non-collinear magnetic order, of which none was calculated, is likely to be lower."]}, "run_times": {"this_property": ["r²SCAN single point with force-theorem magnetic anisotropy (8 atoms, 441 k-points, spin-polarised): 95 s on 4 vCPUs (Intel Xeon).", "r²SCAN single point with force-theorem magnetic anisotropy (8 atoms, 441 k-points, 3,528-point k-mesh for the non-self-consistent bands, spin-polarised): 49 s on 16 vCPUs (Intel Xeon).", "pymatgen, Ewald sums of magnetic dipoles: 1 s on 4 vCPUs (Intel Xeon).", "Together these used 19 vCPU-minutes."]}}